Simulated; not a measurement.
{"formula": "CrNpF6", "space_group": "C2/m", "property": "altermagnetism and spin splitting", "method": {"name": "r²SCAN+U (U = 1 eV on Cr and 1 eV on Np)", "program": "dft", "known_error": "Its classing of a given order agreed with a second analysis for all 137 antiferromagnets in our tests, so it is as sure as the calculated order and structure."}, "notes": ["In the calculated order, spins are opposed in all of the Cr–Np pairs at 3.91 Å and in none at 4.11 Å. The real crystal's pattern can be another.", "The values leave out spin–orbit coupling.", "The remaining notes are on the crystal's structure and ground state.", "The moments on neptunium are the spins alone, without the orbital moment, which opposes the spin and is usually as large or larger. The real moments on neptunium, and their order, may be quite different, or they may vanish.", "In our tests on five chlorides and bromides, the gap in r²SCAN with a U was up to 1.5 eV too narrow. We have tested no fluoride, whose gap may be several eV too narrow.", "With spin–orbit coupling a gap in r²SCAN+U is usually too narrow, so it needn't be nearer the real one than the gap without.", "r²SCAN+U can choose the wrong magnetic order, or give one to a crystal that really has none."], "structure": {"cell": {"a": 10.106, "b": 5.934, "c": 5.702, "beta": 129.72}, "sites": [["Cr", "2a", 0, 0, 0], ["Np", "2d", 0, 0.5, 0.5], ["F", "4i", 0.2314, 0, 0.376], ["F", "8j", 0.0634, 0.2268, 0.8491]], "relaxed_in": "r²SCAN+U (U = 1 eV on Cr and 1 eV on Np)", "starting_structure": "a calculated one from the Alexandria database"}, "values": {"is_altermagnet": false, "largest_spin_moment_within_a_sphere_μB": 3.44}, "ground_state": {"method": "r²SCAN+U", "program": "dft", "energy_above_hull_meV_per_atom": 99, "magnetic_order": "antiferromagnetic"}, "notes_on_the_results": {"notes": ["It isn't an altermagnet, since a translation takes one spin's atoms to the other's, which makes the two spins' bands the same at every k-point. None of the orders that were searched is one."]}}